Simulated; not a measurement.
{"material": "amorphous Ge₁₄Te₇₈Se₈", "nominal_atomic_percent": {"Ge": 14.0, "Se": 8.0, "Te": 78.0}, "how_its_cells_were_made": "A learned potential (a NEP) cooled 6 melts of about 100 atoms (starting temperature 1200 K) at 0.7 K/ps, under 0.3 GPa, and another, PET-MAD, annealed them. VASP, in r²SCAN+rVV10 without spin, then relaxed each glass's atoms and volume at 0 K. The melts were cooled under a load, which was chosen to bring six trial glasses near their measured densities. So fast a quench leaves more disorder than a real glass has, and the composition may really crystallise or unmix.", "cells": 6, "density": {"method": "The volume that VASP's r²SCAN+rVV10 gave after the learned potential's quench.", "known_error": "It was about 4% under the measured density in 32 chalcogenide glasses and films.", "g_per_cm3": 5.39}, "thermal_conductivity": {"method": "Calculated by the harmonic theory of Allen and Feldman, in r²SCAN+rVV10 without spin, by our plane-wave PAW DFT code. That relaxed each cell's atoms again at its volume, to 0.003 eV/Å, and found its force constants by perturbation theory, at 300 eV and Γ. They were interpolated to 4×4×4 wavevectors, with the long-ranged forces of the Born charges. Those forces are left out in cells 1, 2, 3, 4 and 6, and the levels there are smeared by 0.05 eV. A mode's diffusivity sums its couplings to the others by the heat flux, and we gave that sum's delta function a Gaussian's standard deviation of 0.26 to 0.27 meV, which is four spacings of the lower half of the modes. The modes have Bose–Einstein statistics, and the structure is frozen at every temperature. Anharmonicity, the long free paths of sound waves, any electrons' heat and a film's interfaces are left out.", "known_error": "It usually reads low, and it failed its check on changes. For about 35 chalcogenide glasses and films at room temperature, it gave a median of about 0.75 of the measured value, and 0.6 to 1.15 for eight in ten. Most bulk selenides read about 0.7, as did Ge₂Sb₂Te₅, the best-measured film, while one laboratory's films and two Te-rich glasses mostly read high. It followed the changes among bulk Ge–Ga–Se glasses, but among like tellurides it did worse than assuming none. Other temperatures are unchecked, and many such glasses soften or crystallise below 600 K.", "numerical_tests": "In tests on about ten chalcogenide cells, another k-point moved the value at 300 K by up to 4%, and the recommended 500 eV by about 1% at most. Leaving out the Born charges' forces lowered it by 2 to 6%. VASP's force constants, with our own sum, gave 7% more in one cell. Twice the atoms moved GeSe₂'s by −1 ± 3%.", "cautions": ["Some of these results are doubtful; see the notes after them."], "at_300_k_w_per_m_k": 0.128, "its_standard_error_over_the_cells": 0.003, "by_cell_at_300_k_w_per_m_k": {"1": 0.134, "2": 0.119, "3": 0.137, "4": 0.129, "5": 0.13, "6": 0.12}, "thermal_diffusivity_at_300_k_mm2_per_s": 0.114, "by_temperature_w_per_m_k": {"100 K": 0.122, "150 K": 0.126, "200 K": 0.127, "250 K": 0.128, "300 K": 0.128, "400 K": 0.129, "500 K": 0.129, "600 K": 0.129}, "notes_on_the_results": {"cautions": ["In cells 1, 3, 4 and 5, some interpolated modes away from Γ are imaginary, and are left out.", "In cell 3, halving or doubling the Gaussian changes the value at 300 K by 17%.", "In cell 3, halving or doubling the Gaussian changes the value at 100 K by 18%.", "Cell 2: Its response to a field was very uneven, or off by over 10% by the program's estimate, so it was run again without the field."]}}, "minimum_thermal_conductivity": {"method": "Cahill and Pohl's formula, for comparison, with the speeds of sound from Voigt's averages of VASP's r²SCAN+rVV10 elastic constants. For those a learned potential proposed how the ions follow a strain.", "known_error": "It reads high. For about 35 chalcogenides, the value at 300 K was a median 1.3 times the measured one, and 1.1 to 2.1 for eight in ten. Such cells' Young's moduli average about 14% under the measured ones, so the speeds are probably a little low.", "longitudinal_and_transverse_speeds_km_per_s": [2.13, 1.15], "at_300_k_w_per_m_k": 0.22, "at_high_temperature_w_per_m_k": 0.23}, "thermodynamics": {"method": "Our harmonic sums over the same r²SCAN+rVV10 modes of our DFT code, at constant volume.", "known_error": "They weren't checked against measurements. They leave out anharmonicity, expansion, the glass transition and the configurational entropy.", "heat_capacity_j_per_g_k": {"100 K": 0.175, "150 K": 0.194, "200 K": 0.202, "250 K": 0.207, "300 K": 0.209, "400 K": 0.212, "500 K": 0.213, "600 K": 0.213}, "vibrational_entropy_at_300_k_j_per_k_and_mole_of_atoms": 49.3, "zero_point_energy_mev_per_atom": 18.9}, "vibrations": {"method": "Our sums over the same harmonic r²SCAN+rVV10 modes and Allen–Feldman diffusivities of our DFT code, with the cells pooled. A participation ratio is 1 where all atoms share a mode's energy equally.", "known_error": "They weren't checked against measurements. In four cells of various glasses, VASP's wavenumbers agreed within about 5 cm⁻¹ (root mean square). So small a cell describes the lowest band poorly, and overstates a localised mode's participation ratio.", "columns": ["per cent of the modes", "their mean diffusivity in mm²/s", "per cent of the conductivity at 300 K", "their mean participation ratio at Γ", "per cent of the infrared intensity at Γ, by the Born charges of cell 5"], "by_wavenumber_per_cm": {"0 to 20": [4.4, 0.466, 18.6, 0.41, 1.6], "20 to 40": [13.3, 0.243, 29.1, 0.47, 4.5], "40 to 60": [15.9, 0.168, 24.1, 0.46, 9.5], "60 to 80": [15.8, 0.115, 16.3, 0.43, 13.6], "80 to 100": [10.6, 0.065, 6.1, 0.3, 10.0], "100 to 120": [5.1, 0.034, 1.5, 0.13, 15.1], "120 to 140": [6.4, 0.028, 1.6, 0.16, 9.3], "140 to 160": [7.9, 0.023, 1.6, 0.15, 7.2], "160 to 180": [6.6, 0.01, 0.6, 0.08, 3.2], "180 to 200": [1.9, 0.003, 0.0, 0.04, 0.8], "200 to 220": [4.4, 0.007, 0.2, 0.05, 7.0], "220 to 240": [3.6, 0.006, 0.2, 0.06, 4.0], "240 to 260": [2.1, 0.004, 0.1, 0.05, 10.2], "260 to 280": [1.4, 0.002, 0.0, 0.05, 2.6], "280 to 300": [0.6, 0.0, 0.0, 0.03, 1.6]}}, "run_times": ["r²SCAN+rVV10 relaxation, perturbation theory and Allen–Feldman sums in our DFT code, 5 runs (100 atoms): 2,724 to 3,876 s each on 16 vCPUs (AMD EPYC).", "r²SCAN+rVV10 relaxation, perturbation theory with a field and Allen–Feldman sums in our DFT code, 2 runs (100 atoms): 3,452 to 3,458 s each on 16 vCPUs (AMD EPYC)."]}